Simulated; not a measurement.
{"formula": "Bi2CdHfO6", "space_group": "R3", "property": "electric field gradients and quadrupole couplings", "method": {"name": "r²SCAN", "program": "dft", "known_error": "In our tests on 74 crystals, 83 quadrupole couplings of various elements lay typically 10% from the measured ones, and within 25% four times in five, though small ones can be far off."}, "notes": ["The gradients are for atoms at rest. Vzz is the tensor's principal value of largest size. A coupling is the size of eQVzz/h, for the isotope's tabulated quadrupole moment Q (Stone, IAEA, INDC(NDS)-0833, 2021, and for Bi arXiv:2503.19488). A site's number counts its element's sites in the structure's order. The gradients are calculated with harder PAW data than usual, which can change the gradients at elements other than Bi by about a tenth.", "Spin–orbit coupling is left out, which can move the gradients at and beside Bi and Hf. In our tests it moved some heavy elements' by next to nothing, and Bi's in Bi₂Se₃ by over half.", "The remaining notes are on the crystal's structure and ground state.", "With spin–orbit coupling a gap in r²SCAN is usually too narrow, so it needn't be nearer the real one than the gap without."], "caution": "Some of these results are doubtful; see the notes after them.", "structure": {"cell": {"a": 5.886, "c": 14.72}, "sites": [["Bi", "3a", 0, 0, 0], ["Bi", "3a", 0, 0, 0.4991], ["Cd", "3a", 0, 0, 0.2213], ["Hf", "3a", 0, 0, 0.7117], ["O", "9b", 0.0844, 0.3459, 0.7703], ["O", "9b", 0.0867, 0.6987, 0.2749]], "relaxed_in": "r²SCAN", "starting_structure": "a calculated one from the Alexandria database"}, "values": {"sites": {"Bi1": {"Vzz_1e21_V_per_m2": -18.6, "asymmetry": 0.0, "Vzz_axis": "along c", "isotope": "209Bi", "quadrupole_coupling_size_MHz": 190, "highest_NQR_line_MHz": 31.7}, "Bi2": {"Vzz_1e21_V_per_m2": -45.7, "asymmetry": 0.0, "Vzz_axis": "along c", "isotope": "209Bi", "quadrupole_coupling_size_MHz": 466, "highest_NQR_line_MHz": 77.7}, "Cd": {"Vzz_1e21_V_per_m2": 7.92, "asymmetry": 0.0}, "Hf": {"Vzz_1e21_V_per_m2": 13.2, "asymmetry": 0.0, "isotope": "177Hf", "quadrupole_coupling_size_MHz": 1078, "highest_NQR_line_MHz": 231}, "O1": {"Vzz_1e21_V_per_m2": 3.63, "asymmetry": 0.16, "isotope": "17O", "quadrupole_coupling_size_MHz": 2.25, "highest_NQR_line_MHz": 0.672}, "O2": {"Vzz_1e21_V_per_m2": -4.0, "asymmetry": 0.98, "isotope": "17O", "quadrupole_coupling_size_MHz": 2.48, "highest_NQR_line_MHz": 0.657}}}, "ground_state": {"method": "r²SCAN", "program": "dft", "energy_above_hull_meV_per_atom": 44, "magnetic_order": "none"}, "notes_on_the_results": {"notes": ["By Löwdin's projections, Bi1's p orbital along the axis of Vzz holds 0.59 electrons, and the two across it 0.52 each on average; Bi2's p orbital along the axis of Vzz holds 0.63 electrons, and the two across it 0.53 each on average. These counts move charge from anions to cations, so they compare only between sites with like neighbours, and to about 0.03 electron. In our tests an imbalance of under 0.2 electron followed the gradient poorly.", "Where the asymmetry is near 1, Vzz's sign and axis say little.", "The remaining notes are on the crystal's structure and ground state.", "Without spin–orbit coupling, a wide gap in r²SCAN of an oxide of Bi is typically within about 10% of the measured edge of absorption."]}, "run_times": {"this_property": ["r²SCAN single point with electric field gradients (10 atoms, 320 k-points, 800 eV cutoff): 73 s on 4 vCPUs (Intel Xeon).", "r²SCAN single point (10 atoms, 320 k-points): 45 s on 4 vCPUs (Intel Xeon).", "Together these used 7.9 vCPU-minutes."]}}